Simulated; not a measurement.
{"step": "PO* → O* + P*", "face": "NbSi₂(10-12)", "about": "Part of a survey of atoms and small clusters of C, B, Si and P, some with N or O, which a precursor or co-reactant might leave in the thermal atomic layer deposition of NbSi2 on itself. The slab was cut from the crystal at rev-vdW-DF2's lattice (a = 4.810, c = 6.607 Å), and is 7.6 Å thick, with its lowest 52% of atoms held and Si outermost. In rev-vdW-DF2 it had the lowest surface energy, by only 1 to 3%, of 24 endings of 6 low-index faces that aren't polar, each in its smallest cell, at chemical potentials midway between those of the film's equilibria with its two neighbouring solids. In rev-vdW-DF2's tests of this slab with Cl, CO and an adatom, a finer k-mesh than the energies' moved an energy of adsorption by up to 0.006 eV (0.5%), a wider cell (where the site was the same) by 0.01 eV (1.0%), and more held layers by 0.03 eV (2.5%), where the percentages are of those energies' mean size.", "method": "Plane-wave PAW DFT in our DFT code. rev-vdW-DF2 made the structures and vibrations, from starts that learned potentials proposed, and r²SCAN+rVV10, optB88-vdW and RPBE are single points on those structures. optB88-vdW is close kin to rev-vdW-DF2, so their agreement shows little, and RPBE has no dispersion, so it binds large fragments too weakly. A star marks what is adsorbed. Each fragment is alone in its cell on a clean face, where a film that grows is crowded and rough. Energies are electronic, with no zero-point energy unless they say so. The slab is Nb27Si60, with its lowest 45 atoms held, in a cell of 1.53 nm² by 22.5 Å, with a dipole correction. Its k-mesh is 2×2 shifted for structures and 3×3 shifted for energies, which are extrapolated from a Gaussian smearing of 0.2 eV. Each energy had a search for lower electronic states. rev-vdW-DF2's also tested for a magnet, and the other methods have spin only where it found one. Wavenumbers are with the slab held still, so by the reduced mass the stretch of a bond to one of its atoms is too low, by up to about half where that atom is much the lighter. Reactants and products are each at their lowest found, and apart, from runs that aren't among those timed here. Atoms count as bonded within 1.22 times the sum of their covalent radii plus 0.1 Å, and hollows of different stacking aren't told apart.", "search": "The learned potential PET-MAD began 18 scans and 40 guesses with the bonds half made, and refined the lowest, which it also tried at 24 other places. Another learned potential climbed from 32 copies of the lowest tops. DFT tried 2 of the lowest paths, and a lower one may exist. Moves between sites and conformers are taken to be faster than the step. One calculator jumped between all these structures, which is the likely cause of any warning on its trajectory's energy.", "known_errors": ["Against 15 barriers of small molecules on Ru, Rh, Ir and NiAl, derived from measurements (three are those of functionals that match molecular beams, one of them RPBE), the mean absolute error was 0.41 eV (46% of the mean size) in rev-vdW-DF2, 0.50 (55%) in r²SCAN+rVV10, 0.35 (39%) in optB88-vdW and 0.16 (18%) in RPBE. On average rev-vdW-DF2 put the 7 from the gas 0.56 eV (77%) too low, the 5 splittings on the surface 0.29 eV (31%) too low and the 3 recombinations 0.28 eV (22%) too high. In rev-vdW-DF2, 29 differences between them of over 0.2 eV (0.87 on average) were 58% off, and 86% had the right sign. So rev-vdW-DF2 missed our pass mark (0.2 eV and 25%, with differences under 50% off and 85% right in sign). RPBE met it. Trends between faces are barely tested. No measured case had a halogen, a precursor or a large ligand, or was on Mo or a silicide.", "No measured case had B, Si, P, a bare cluster or a C–C scission, and the error in an energy of formation grows with each atom.", "A random 162 steps were searched again on PET-MAD alone, about three times as hard and from another seed. In rev-vdW-DF2 its top was over 0.1 eV lower (about 14% of a typical barrier) in 24, and that much higher in 11. Only 10 of the lower ones were converged saddles that lead to the products, and those were at most 0.5 eV lower.", "As a test of the program alone, VASP made r²SCAN+rVV10 single points on the same structures for 1099 steps of smaller fragments without spin. Its barriers differed from our DFT code's by a mean 0.004 eV (0.6% of their mean size), and by at most 0.03."], "outcome": "The top is a saddle that was converged on DFT's forces, with a negative curvature along its mode. DFT relaxations from its two sides gave the structures before and after it. Those could stop at 0.05 eV/Å, so either may be a shelf and no true minimum.", "top_above_the_reactants_eV": {"rev-vdW-DF2": 0.15, "r²SCAN+rVV10": 0.2, "optB88-vdW": 0.12, "RPBE": 0.14, "range": "0.08 eV, 52% of their mean size (0.08 eV without RPBE)"}, "reaction_energy_eV": {"rev-vdW-DF2": -1.55, "r²SCAN+rVV10": -1.72, "optB88-vdW": -1.64, "RPBE": -1.55, "range": "0.17 eV, 11% of their mean size (0.17 eV without RPBE)", "signs": "agree"}, "rates": {"about": "By transition-state theory, at kT/h over the highest in free energy of the top and the two sides, with no tunnelling, diffusion or count of equivalent paths. Where two fragments meet, a constant is per site, and is to be multiplied by both coverages. The adsorbate's atoms vibrate harmonically on a rigid slab, with imaginary modes and those under 50 cm⁻¹ raised to that, which understates the entropy of what is loosely bound.", "°C": [200, 300, 400], "forward": {"rev-vdW-DF2_zero_point_change_to_the_top_eV": -0.02, "rev-vdW-DF2_prefactor_over_the_top_at_300_°C_per_s": "6.1e+12", "log10_rate_constant_per_s": {"rev-vdW-DF2": [11.3, 11.6, 11.8], "r²SCAN+rVV10": [10.8, 11.2, 11.4], "optB88-vdW": [11.6, 11.8, 12.0], "RPBE": [11.4, 11.7, 11.9], "range": [0.8, 0.6, 0.6], "range_without_RPBE": [0.8, 0.6, 0.6]}}, "backward": {"rev-vdW-DF2_zero_point_change_to_the_top_eV": -0.02, "rev-vdW-DF2_prefactor_over_the_top_at_300_°C_per_s": "7.3e+12", "log10_rate_constant_per_s": {"rev-vdW-DF2": [-5.1, -1.9, 0.3], "r²SCAN+rVV10": [-7.4, -3.9, -1.4], "optB88-vdW": [-5.8, -2.5, -0.2], "RPBE": [-5.0, -1.8, 0.4], "range": [2.4, 2.1, 1.8], "range_without_RPBE": [2.3, 2.0, 1.7]}}}, "in_rev-vdW-DF2": {"apart": {"PO*": "O to 1 Nb and 1 Si; P to 2 Nb and 1 Si", "O*": "O to 2 Nb and 1 Si", "P*": "P to 1 Nb and 3 Si"}, "along_the_path": {"before": {"eV_against_the_top_on_the_structures_mesh": -0.15, "parting_O1–P2_Å": 1.79, "bonded": "O to 1 Nb and 1 Si; P to 2 Nb and 1 Si"}, "top": {"eV_against_the_top_on_the_structures_mesh": 0.0, "parting_O1–P2_Å": 2.25, "bonded": "O to 1 Nb and 1 Si; P to 1 Nb and 1 Si"}, "after": {"eV_against_the_top_on_the_structures_mesh": -1.26, "parting_O1–P2_Å": 4.26, "bonded": "O to 1 Nb and 1 Si; P to 2 Nb and 1 Si"}}, "at_the_top": {"bonds_to_the_slab_Å": {"O1–Si(s)": [1.68], "O1–Nb(s)": [2.15], "P2–Si(s)": [2.22], "P2–Nb(s)": [2.52]}, "bader_charge_e": -1.83, "bader_charges_e": {"O1": -1.35, "P2": -0.47}, "work_function_eV": {"clean": 4.98, "with_it": 5.04}, "d_band_centre_of_the_bonded_atoms_when_clean_eV": 0.62, "largest_move_of_a_slab_atom_Å": 0.17, "wavenumbers_cm-1": "184i 169 224 320 366 589", "structure_Å": "O1 0.00 0.00 0.96; P2 -0.70 2.14 1.08; Nb(s) 1.39 0.24 -0.66; Si(s) -1.01 -0.98 0.03; Nb(s) 0.06 3.07 -1.13; Si(s) -2.40 1.96 -0.35"}}, "notes_on_the_results": {"doubts": ["O* moves an atom of the slab by 0.78 Å, so it doesn't simply lie on the face as that was cut."]}, "run_times": ["a search for a fragment's poses with the learned potential PET-MAD (89 atoms): 333 s on 16 vCPUs (Intel Xeon).", "a search for a step's saddles with the learned potential PET-MAD (89 atoms): 416 s on 16 vCPUs (Intel Xeon).", "rev-vdW-DF2 search for a saddle and its ends in our DFT code, with the learned potential PET-MAD choosing the steps (89 atoms): 879 s on 16 vCPUs (Intel Xeon).", "rev-vdW-DF2 relaxation of a slab in our DFT code (87 atoms): 33 s on 16 vCPUs (AMD EPYC).", "rev-vdW-DF2 single point on a slab in our DFT code, with a search for lower electronic states, 3 runs (87 to 89 atoms): 16 to 204 s each on 16 vCPUs (AMD EPYC).", "r²SCAN+rVV10 single point on a slab in our DFT code, with a search for lower electronic states, 2 runs (87 to 89 atoms): 126 to 177 s each on 16 vCPUs (AMD EPYC, Intel Xeon).", "optB88-vdW single point on a slab in our DFT code, with a search for lower electronic states, 2 runs (87 to 89 atoms): 36 to 46 s each on 16 vCPUs (AMD EPYC).", "RPBE single point on a slab in our DFT code, with a search for lower electronic states, 2 runs (87 to 89 atoms): 31 to 41 s each on 16 vCPUs (AMD EPYC).", "searches for saddles and their ends with a learned potential, and not DFT (89 atoms): 11 s on one shared H100.", "rev-vdW-DF2 force constants of an adsorbate by finite differences in our DFT code (89 atoms): 210 s on 16 vCPUs (Intel Xeon)."]}